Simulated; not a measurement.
{"formula": "Sc4Rh3Al", "space_group": "P4/mmm", "property": "Bader charges", "method": {"name": "r²SCAN, with Bader's analysis of the density", "program": "our DFT code", "known_error": "In our tests on over 100 crystals, our DFT code's and VASP's mean charges of an element differed by 0.01 e in the median, and by about 0.3 e at most, in perchlorates, where our DFT code's match a calculation with all the electrons."}, "notes": ["Sites are numbered by element in the order of the structure's list, and are given only where an element's atoms differ by 0.05 e or more.", "A Bader charge is not an oxidation state: in a salt it's usually smaller, and in an alloy it also counts how the atoms share the space.", "Our own script averages the atoms' charges, and gives any maximum of the density on a bond between two like atoms of a non-metal or metalloid to those atoms.", "Electrons between the atoms, as in an electride, count as an atom's unless the density has a maximum there."], "structure": {"cell": {"a": 4.567, "c": 6.622}, "sites": [["Sc", "4i", 0, 0.5, 0.2409], ["Rh", "1a", 0, 0, 0], ["Rh", "1b", 0, 0, 0.5], ["Rh", "1c", 0.5, 0.5, 0], ["Al", "1d", 0.5, 0.5, 0.5]], "relaxed_in": "r²SCAN", "starting_structure": "a calculated one from the Alexandria database"}, "values": {"mean_charges_e": {"Sc": 1.53, "Rh": -1.79, "Al": -0.76}, "charges_of_unlike_sites_e": {"Rh1": -1.6, "Rh2": -1.94, "Rh3": -1.84}, "mean_basin_volumes_Å3": {"Sc": 10.6, "Rh": 24.9, "Al": 21.0}}, "ground_state": {"method": "r²SCAN", "program": "our DFT code", "energy_above_hull_meV_per_atom": 58, "magnetic_order": "none"}, "run_times": {"this_property": ["Our DFT code, r²SCAN single point with Bader charges (8 atoms, 640 k-points): 24 s on 4 vCPUs (AMD EPYC)."]}}